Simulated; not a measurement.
{"formula": "Cu2ZnSiS4", "space_group": "Pmn2_1", "property": "relaxed structure and formation energy", "method": {"name": "r²SCAN", "program": "dft", "known_error": "On compounds other than oxides and halides in our tests, it missed measured formation enthalpies by 0.06 eV per atom and volumes by 1.6% on average. Its competing phases and elements may have used one too. Put on one zero, their energies agreed within 0.13 meV per atom in nine of ten, but about one magnetic run in fifty ended in another state."}, "notes": ["A learned potential took the relaxation's first steps, and DFT finished it. No distortion of lower symmetry was looked for, except any that an order of spins or orbitals brings, so the crystal may be unstable against one.", "The hull is built from a list of measured and predicted phases of these elements, in the same method. Most of those were relaxed by a learned potential and then loosely by DFT, which in a few left the potential's cell as it was.", "In our tests the cohesive energies of 22 transition metals missed by 0.4 eV per atom on average, and a compound carries its elements' errors in proportion.", "A label such as S1 counts that element's sites, in the structure's order.", "The formation energy is relative to fcc Cu, hcp Zn, diamond Si and orthorhombic S₈.", "r²SCAN puts Cu's and Ag's filled d levels too high, so such a compound's gap is typically 0.6 to 1.1 eV too narrow, and can close."], "caution": "Some of these results are doubtful; see the notes after them.", "structure": {"cell": {"a": 7.311, "b": 6.41, "c": 6.116}, "sites": [["Cu", "4b", 0.248, 0.1717, 0], ["Zn", "2a", 0, 0.3483, 0.4908], ["Si", "2a", 0, 0.6702, 0.9897], ["S", "2a", 0, 0.3553, 0.8738], ["S", "2a", 0, 0.6804, 0.3405], ["S", "4b", 0.2371, 0.8341, 0.8712]], "relaxed_in": "r²SCAN", "before_relaxation": {"source": "a measured one from the Crystallography Open Database", "space_group": "Pmn2_1", "cell": {"a": 7.437, "b": 6.4, "c": 6.139}, "sites": [["Cu", "4b", 0.2474, 0.1743, 0], ["Zn", "2a", 0, 0.3475, 0.496], ["Si", "2a", 0, 0.6743, 0.9921], ["S", "2a", 0, 0.3611, 0.874], ["S", "2a", 0, 0.6784, 0.3411], ["S", "4b", 0.2373, 0.8276, 0.8783]]}}, "values": {"formation_energy_eV_per_atom": -0.678, "energy_above_hull_meV_per_atom": 0, "cohesive_energy_eV_per_atom": 3.9, "band_gap_eV": 1.79, "gap_is_direct": true, "least_direct_gap_eV": 1.79, "density_g_per_cm3": 4.04, "volume_Å3_per_atom": 17.91, "magnetic_order": "none", "dimensions_of_bonding": 3, "is_polar": true, "nearest_neighbours_Å": {"Si–S": 2.14, "Cu–S": 2.27, "Zn–S": 2.32}, "neighbours": {"Cu": "4 S (1 at 2.27, 1 at 2.29 and 2 at 2.30 Å) [CuS₄ tetrahedron, angles 106 to 113°]", "Zn": "4 S (1 at 2.32, 1 at 2.34 and 2 at 2.37 Å) [ZnS₄ tetrahedron]", "Si": "4 S (1 at 2.14 and 3 at 2.15 Å) [SiS₄ tetrahedron]", "S1": "1 Si at 2.14 Å, 2 Cu at 2.30 Å and 1 Zn at 2.34 Å", "S2": "1 Si at 2.15 Å, 2 Cu at 2.29 Å and 1 Zn at 2.32 Å", "S3": "1 Si at 2.15 Å, 2 Cu at 2.27 and 2.30 Å and 1 Zn at 2.37 Å"}, "shortest_distances_of_other_pairs_Å": {"Cu–Zn": 3.59, "Cu–Cu": 3.63, "Zn–Si": 3.66, "Cu–Si": 3.66}, "lowest_mixture_of_other_formulas": [{"formula": "Cu5Si2S7", "space_group": "C2", "share_of_atoms": 0.636, "formation_energy_eV_per_atom": -0.55, "structure_is_by_analogy": true}, {"formula": "ZnS", "space_group": "F-43m", "share_of_atoms": 0.25, "formation_energy_eV_per_atom": -0.982, "structure_is_from": "the Materials Project"}, {"formula": "SiS2", "space_group": "Ibam", "share_of_atoms": 0.085, "formation_energy_eV_per_atom": -0.759, "structure_is_from": "the Materials Project"}, {"formula": "Cu4Si", "space_group": "P2_13", "share_of_atoms": 0.028, "formation_energy_eV_per_atom": -0.081, "structure_is_from": "our own calculations"}], "energy_above_that_mixture_meV_per_atom": -15}, "measured": ["Measured at an unlisted temperature: a = 7.437 Å, b = 6.400 Å and c = 6.139 Å (Rosmus and Aitken, Acta Crystallographica E, 2011; COD 2229829). The relaxed volume is 1.9% smaller. In the measured cell, the relaxed fractional coordinates put every atom within 0.05 Å of its measured place.", "The measured band gap is 2.97 eV, an indirect gap, at room temperature, by optical absorption and surface photovoltage, on a single crystal, taken here to be of the form with space group Pmn2_1 (Levcenco et al., Journal of Applied Physics, 2010).", "The measured least direct gap is about 3.32 eV, the energy of the exciton, at room temperature, by piezoreflectance and surface photovoltage, on a single crystal (Levcenco et al., Journal of Applied Physics, 2010).", "A measured gap includes the effects of vibrations and of spin–orbit coupling, which usually narrow it, and an optical one is lower again by the exciton's binding. Where the gap is indirect, a value that isn't said to be direct or indirect may be the lowest direct gap.", "Measured: band gap 3.25 eV (orthorhombic, wurtzite-derived).", "Measured: band gap 3.04 eV (orthorhombic, wurtzite-derived).", "Measured: band gap 2.97 eV (wurtz-stannite, 300 K, indirect).", "Measured: density 3.964 g/cm³ (orthorhombic, calculated from X-ray cell).", "Measured: density 3.97 g/cm³ (orthorhombic wurtz-stannite, calculated from X-ray cell).", "Measured: smallest direct gap 3.32 eV (wurtz-stannite, 300 K).", "Measured: smallest direct gap 3.48 eV (wurtz-stannite, single crystal, E parallel to c, extrapolated to 0 K, piezoreflectance).", "Measured: smallest direct gap 3.39 eV (wurtz-stannite, single crystal, E perpendicular to c, extrapolated to 0 K, piezoreflectance).", "Measured: volume 18.26 Å³/atom (296 K, diffraction)."], "notes_on_the_results": {"notes": ["Through its 4 S, Cu shares corners with 4 Cu (Cu–S–Cu 104 to 111°), 4 Zn and 4 Si. Through its 4 S, Zn shares corners with 8 Cu and 4 Si. Through its 4 S, Si shares corners with 8 Cu and 4 Zn.", "The Cu₅Si₂S₇ in the mixture lies 8 meV per atom below a measured form, which is in space group Cc (COD 2107232).", "Another structure of this formula, one from the Materials Project in space group Pc, lies 2 meV per atom below the crystal, which counts as a tie, and has nearly the same volume.", "The relaxed crystal is itself among the listed phases, one from the Materials Project, and the Materials Project or the COD lists a sample in its space group.", "No moments survive from a start with parallel spins.", "The band gap is direct, at Γ."]}, "run_times": {"relaxation_and_ground_state": ["r²SCAN single point, 2 runs (16 atoms): 17 s (150 k-points) and 30 s (36 k-points, spin-polarised) on 4 vCPUs (AMD EPYC).", "r²SCAN relaxation (16 atoms, 36 k-points, 4 steps): 11 s on 4 vCPUs (AMD EPYC).", "r²SCAN single point with band energies (16 atoms, 36 k-points, bands at 72 k-points): 8 s on 16 vCPUs (AMD EPYC).", "r²SCAN single point with band energies (16 atoms, 36 k-points, bands at 4 k-points): 16 s on 4 vCPUs (AMD EPYC).", "Together these used 7.1 vCPU-minutes."]}}